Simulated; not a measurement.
{"formula": "La3Mg2Ga", "space_group": "Cmmm", "property": "plasma frequency and Fermi velocity", "method": {"name": "r²SCAN", "program": "The DFT code and BoltzTraP2 26.3.1", "known_error": "In our tests on 28 metals, its plasma frequencies missed the measured ones by 13% in the median and were mostly too high, most of all in the magnets Fe and FeSn, at 1.7 and 2.6 times the measured."}, "notes": ["BoltzTraP2 interpolated the bands from 489 irreducible k-points. The sums over the Fermi surface are at 300 K, without spin–orbit coupling. The plasma frequency is Drude's, unscreened. All electrons are taken to have one mean free path λ, which isn't calculated. Correlations that make electrons heavier are left out."], "values": {"plasma_frequency_eV": 2.46, "rms_fermi_velocity_1e5_m_per_s": 2.66, "resistivity_times_mean_free_path_1e-16_ohm_m2": 23.3, "lowest_plasma_frequency_eV": 1.96, "highest_plasma_frequency_eV": 2.73, "resistivity_times_mean_free_path_along_best_axis_1e-16_ohm_m2": 18.7, "resistivity_times_mean_free_path_along_worst_axis_1e-16_ohm_m2": 35.6}, "structure": {"cell": {"a": 5.518, "b": 16.752, "c": 3.868}, "sites": [["La", "2a", 0, 0, 0], ["La", "4i", 0, 0.3472, 0], ["Mg", "4j", 0, 0.179, 0.5], ["Ga", "2c", 0.5, 0, 0.5]], "relaxed_in": "r²SCAN", "starting_structure": "a calculated one from the Alexandria database"}, "ground_state": {"method": "r²SCAN", "program": "dft", "energy_above_hull_meV_per_atom": 31, "magnetic_order": "none"}, "notes_on_the_results": {"notes": ["The plasma frequency is 2.73 eV along c, 2.62 along a and 1.96 along b, with a root mean square of 2.46. On their own k-mesh, these sums have 0.98 states per eV and atom at the Fermi level.", "The resistivity times λ is 18.7 × 10⁻¹⁶ Ω m² along c, 21.2 along a and 35.6 along b, with a harmonic mean of 23.3."]}, "run_times": {"this_property": ["r²SCAN single point with band energies (6 atoms, 240 k-points, bands at 79 k-points): 15 s on 4 vCPUs (AMD EPYC).", "r²SCAN single point with band energies, 4 runs (6 atoms, 240 k-points): from 10 s (bands at 204 k-points) to 22 s (bands at 320 k-points) on 16 vCPUs (AMD EPYC), summing to 55 s.", "BoltzTraP2, band interpolation and Boltzmann transport, 3 runs (6 atoms, 5 bands): from 3 s (79 irreducible k-points) to 4 s (489 irreducible k-points) on 4 vCPUs (AMD EPYC), summing to 11 s.", "Together these used 16 vCPU-minutes."]}}